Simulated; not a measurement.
{"title": "First ligand exchange, on hydroxylated monoclinic HfO₂(-111), with 2.3 terminal OH and 2.3 bridging OH per nm²: Sn(tBu)(NMe₂)₃ binds at O–H and loses NMe₂ as HNMe₂", "sort": "first ligand exchange", "process": "Steps of this sort occur in a precursor's half-cycle of atomic layer deposition. These molecules and this surface are one of many combinations that were calculated for comparison, and need not be a working process.", "equation": "O–H* + Sn(tBu)(NMe₂)₃ → O–Sn(tBu)(NMe₂)₂* + HNMe₂", "notation": "A star marks what is bound to the surface. tBu is tert-butyl and NMe₂ is dimethylamido.", "surface": "hydroxylated monoclinic HfO₂(-111), with 2.3 terminal OH and 2.3 bridging OH per nm²", "molecules": ["Sn(tBu)(NMe₂)₃, (tert-butyl)tris(dimethylamido)tin", "HNMe₂, dimethylamine"], "series": [{"series": "on several surfaces: Sn(tBu)(NMe₂)₃ binds at X–H and loses NMe₂ as HNMe₂", "what_changes": "the surface", "here": "hydroxylated monoclinic HfO₂(-111), with 2.3 terminal OH and 2.3 bridging OH per nm²"}, {"series": "on hydroxylated monoclinic HfO₂(-111), with 2.3 terminal OH and 2.3 bridging OH per nm²: a precursor of Sn binds at O–H and loses NMe₂ as HNMe₂", "what_changes": "the rest of the precursor", "here": "Sn(tBu)(NMe₂)₃"}], "method": {"slab": "The slab was cut from the bulk crystal, with 3 trilayers, of which the lowest is held. Water was split on it, at places that were sought with the learned potential PET-MAD and ranked in r²SCAN+rVV10. Its back has the same ending, which is held too. The cell has r²SCAN+rVV10's own lattice constants. A terminal OH can lean over to bridge two Hf at almost no change of energy, so an adsorbate can move it. On the like face of ZrO₂ every OH is bridging. For this record DFT relaxed all but the 45 held atoms of the slab's 126 (Hf₃₆H₁₂O₇₈), in a periodic cell of 11.87 by 12.09 Å at 114° (1.31 nm²) that is 30 Å high. Any DFT that went into making the slab beforehand, as for its lattice constants, was done in our DFT code, another plane-wave PAW code.", "dft": "Plane-wave PAW DFT in VASP 6.6.1, with a cutoff of 500 eV, the Γ point alone, Gaussian smearing of 0.01 eV and a dipole correction. Each gas is one molecule in a box, at the same cutoff. The PAW datasets are VASP's C_GW_new, H_GW, Hf_sv_GW, N_GW_new, O_GW_new and Sn_d, whose projectors are applied in real space on slabs. Structures were converged on r²SCAN+rVV10's own forces, to 0.03 eV/Å unless a doubt says otherwise, by our optimiser, in which a learned potential only chooses the next point. Each energy is then a single point from a fresh start, with its total moment held at a whole number. Where a closed shell on a slab had orbitals that polarise easily, or a narrow gap, a start with opposed moments was tried too, and a triplet if that won, if the gap was narrow or, in r²SCAN+rVV10, if one atom had filled and empty levels close together. A molecule with a small gap was tried at other total moments. Other methods began from r²SCAN+rVV10's moments, and on a slab kept an open shell's total. The lowest state is given, and that search can miss a lower one. The values in HSE06-D3(BJ), rev-vdW-DF2 and RPBE are such single points on r²SCAN+rVV10's structures, and not those methods' own minima or saddles. RPBE has no dispersion term, so can put a state that dispersion binds, as it does a large adsorbed molecule, far too high. Short launches in RPBE start each run, seed its spins, and print the charges of r²SCAN+rVV10's orbitals, which they then hold still. Their energies and forces, of which VASP can warn, aren't used.", "search": "Paths were searched with the potential PET-MAD (PET-MAD-S 1.6, learned from r²SCAN without spin), with D3(BJ) added. From 26 choices of reacting atoms it relaxed 275 poses with the bonds half made, tried to climb from 33 of them to saddles, and drove the bonds from 20 other starts, and found 38 paths, repeats included. The choices were of these sorts: at an OH bonded to one Hf, with that group's own hydrogen; at an OH bonded to two Hf, with that group's own hydrogen; at an OH bonded to two Hf, with the proton of a neighbour, an OH bonded to one Hf; at an OH bonded to one Hf, with the proton of a neighbour, an OH bonded to two Hf; at an O atom bonded to three Hf, with the proton of a neighbour, an OH bonded to two Hf; at an O atom bonded to three Hf, with the proton of a neighbour, an OH bonded to one Hf; at an OH bonded to one Hf, with that group's own hydrogen, from a start that also touches an O atom bonded to three Hf; at an OH bonded to two Hf, with that group's own hydrogen, from a start that also touches an OH bonded to one Hf; and 2 more. A second learned potential made 192 further searches for saddles and relaxed 200 poses of the adsorbed gas. 7 of the lowest paths were then tried in DFT. Each saddle has a negative curvature in DFT, and was followed down on both sides. A lower path, or another reaction altogether, may exist. Any barrier between the gas and the path's start wasn't searched for in DFT.", "zero_point_terms": "They are harmonic, from the vibrations of 20 atoms at and around the reacting bonds, with all the others held. Each is for r²SCAN+rVV10's own states, and needn't suit a method whose value is between others. None is given for a value whose free molecule isn't wholly among those atoms. DFT's are from central differences of 0.03 Å, which soften the turning of an X–H, so that a free H₂'s or HF's reads up to about 200i cm⁻¹. "}, "known_errors": ["This sort of step missed our check against measurements. Against 4 measured apparent activation energies, of silanes with silica's OH and of water with Al–CH₃, with zero-point terms added, r²SCAN+rVV10 was off by 0.27 eV on average (31% of their mean size), and too low in 2. On the same structures the error was 0.26 eV (30%) in HSE06-D3(BJ), 0.28 eV (33%) in rev-vdW-DF2, 0.48 eV (56%) in RPBE. Of 5 differences over 0.3 eV between those cases, r²SCAN+rVV10 had the right sign in 3, and was off by 0.45 eV (55%) on average. One reference was measured in supercritical CO₂, and one is our slope through two measured rates. No barrier of a metal precursor, or on a nitride, was checked. As a rough test of energies, one molecule's ligand exchanges in r²SCAN+rVV10 released this share of a whole cycle's measured heat, which includes the film's condensation: 72% for Al₂O₃. These checks, and any counts of repeated searches, are from calculations in our DFT code, another code. On our DFT code's structures for 81 cases, VASP's barriers and energies differed from that code's by a mean 0.016 eV in r²SCAN+rVV10 (1.4% of their mean size), by 0.009 eV or less in HSE06-D3(BJ) and RPBE (under 1%), and by 0.031 eV in rev-vdW-DF2 (3%). In the 38 quickest of 64 cases that were repeated whole, r²SCAN+rVV10's values differed by a median 0.013 eV (1%). But three of those searches ended with another path or site, and had values up to fourfold, or 1.5 eV, apart.", "In 97 random steps of this kind, searched with one potential, a second search with twice the tries found a path more than 0.1 eV lower, or one with no barrier, in 16, where barriers averaged 0.9 eV. Three slower ones hadn't ended, and neither search can find a mechanism that wasn't among its routes.", "In our DFT code, a finer k-mesh moved barriers and reaction energies by under 0.01 eV on average (under 1%), and by 0.17 eV at most.", "Energies are electronic ones, extrapolated to no smearing, with no zero-point, thermal or entropy terms and no spin–orbit coupling. They hold for this slab and coverage, and the slab's size wasn't varied for this case."], "doubts": ["Some of these results are doubtful; see the notes after them."], "reacting_bonds": {"site_and_mechanism": "at an OH bonded to two Hf, with that group's own hydrogen, from a start that also touches an OH bonded to one Hf", "bonds_to_form": ["H119–N142", "Sn127–O116"], "bonds_to_break": ["O116–H119"], "pairs_that_the_search_drew_together": ["Sn127–O122"], "bonds_free_to_break_or_stay": ["Sn127–N142"]}, "outcome": "One saddle was found on the path. The path's largest rise is from the path's end to the products apart.", "values": [{"quantity": "barrier", "definition": "The energy of the saddle less that of the path's start.", "eV": {"r²SCAN+rVV10": 0.0, "HSE06-D3(BJ)": 0.01, "rev-vdW-DF2": -0.01, "RPBE": -0.02}, "agreement": "The slab's 3 methods with dispersion lie on both sides of zero, and span 0.02 eV.", "zero_point_term_to_add_eV": {"r²SCAN+rVV10": -0.03}}, {"quantity": "saddle's energy from the gas", "definition": "The energy of the saddle less that of the reactants apart. It's negative where the saddle lies below the gas's level.", "eV": {"r²SCAN+rVV10": -1.95, "HSE06-D3(BJ)": -1.84, "rev-vdW-DF2": -1.49, "RPBE": 1.62}, "agreement": "The slab's 3 methods with dispersion agree on the sign, and span 0.46 eV, or 24% of r²SCAN+rVV10's value. RPBE, without dispersion, has the opposite sign to r²SCAN+rVV10."}, {"quantity": "reverse barrier", "definition": "The energy of the saddle less that of the path's end.", "eV": {"r²SCAN+rVV10": 0.99, "HSE06-D3(BJ)": 1.08, "rev-vdW-DF2": 0.89, "RPBE": 0.74}, "agreement": "The slab's 3 methods with dispersion span 0.19 eV, or 19% of r²SCAN+rVV10's value.", "zero_point_term_to_add_eV": {"r²SCAN+rVV10": -0.06}}, {"quantity": "largest rise", "definition": "Each method's own largest rise from one state to a later one, between the reactants and the products, among the states that it calculated. In r²SCAN+rVV10 it's from the path's end to the products apart.", "eV": {"r²SCAN+rVV10": 0.46, "HSE06-D3(BJ)": 0.43, "rev-vdW-DF2": 0.34, "RPBE": 1.64}, "agreement": "The slab's 3 methods with dispersion span 0.12 eV, or 26% of r²SCAN+rVV10's value.", "zero_point_term_to_add_eV": {"r²SCAN+rVV10": -0.02}}, {"quantity": "adsorption energy", "definition": "The energy of the path's start less that of the reactants apart. It's negative where the gas binds, before it reacts. Only places near the reacting sites were searched.", "eV": {"r²SCAN+rVV10": -1.95, "HSE06-D3(BJ)": -1.85, "rev-vdW-DF2": -1.48, "RPBE": 1.64}, "agreement": "The slab's 3 methods with dispersion agree on the sign, and span 0.47 eV, or 24% of r²SCAN+rVV10's value. RPBE, without dispersion, has the opposite sign to r²SCAN+rVV10."}, {"quantity": "reaction energy", "definition": "The energy of the products apart less that of the reactants apart. It's negative where the step releases energy. The surface after was relaxed from this path's end, and may not be in its lowest form.", "eV": {"r²SCAN+rVV10": -2.48, "HSE06-D3(BJ)": -2.48, "rev-vdW-DF2": -2.04, "RPBE": 0.19}, "agreement": "The slab's 3 methods with dispersion agree on the sign, and span 0.44 eV, or 18% of r²SCAN+rVV10's value. RPBE, without dispersion, has the opposite sign to r²SCAN+rVV10."}, {"quantity": "reaction energy to the lowest product found", "definition": "The same equation's energy, to the lowest product of a separate search over sites and conformers, which a learned potential proposed and DFT relaxed. No path to that product was calculated. This case's series take this value. Its route or site, before it relaxed: at an OH bonded to one Hf, with that group's own hydrogen. In it O121 is bonded to Sn127 and Hf97; Sn127 is bonded to O121, N160, N142, C129 and O109.", "eV": {"r²SCAN+rVV10": -2.89, "HSE06-D3(BJ)": -2.95, "rev-vdW-DF2": -2.49, "RPBE": -0.46}, "agreement": "The slab's 3 methods with dispersion agree on the sign, and span 0.46 eV, or 16% of r²SCAN+rVV10's value. RPBE, without dispersion, has the same sign as r²SCAN+rVV10."}, {"quantity": "reaction energy before anything leaves", "definition": "The energy of the path's end less that of the reactants apart.", "eV": {"r²SCAN+rVV10": -2.94, "HSE06-D3(BJ)": -2.91, "rev-vdW-DF2": -2.38, "RPBE": 0.88}, "agreement": "The slab's 3 methods with dispersion agree on the sign, and span 0.56 eV, or 19% of r²SCAN+rVV10's value. RPBE, without dispersion, has the opposite sign to r²SCAN+rVV10."}, {"quantity": "desorption energy of what leaves", "definition": "The energy of the products apart less that of the path's end. It includes the surface's relaxation afterwards, and no barrier to it was searched for.", "eV": {"r²SCAN+rVV10": 0.46, "HSE06-D3(BJ)": 0.43, "rev-vdW-DF2": 0.34, "RPBE": -0.69}, "agreement": "The slab's 3 methods with dispersion agree on the sign, and span 0.12 eV, or 26% of r²SCAN+rVV10's value. RPBE, without dispersion, has the opposite sign to r²SCAN+rVV10.", "zero_point_term_to_add_eV": {"r²SCAN+rVV10": -0.02}}], "rate_constants": {"about": "log₁₀ of rates in s⁻¹ over one saddle at one site, by harmonic transition-state theory. Each takes its method's energies, and r²SCAN+rVV10's quantum vibrations of the atoms that the zero-point terms cover, with those under 50 cm⁻¹ raised to that. The spread is that of the methods with dispersion. It isn't the whole error, since tunnelling, other paths, anharmonic motion and the other atoms' entropy are left out. None is given where a barrier is too low for the theory, or from a molecule that the method binds by under 3kT. They haven't been checked against measurements, and aren't rates of growth or etching.", "tables": [{"of": "Backwards from the path's end over the saddle. The molecule can desorb instead, so this doesn't rank gases by how readily they react.", "rates": [{"celsius": 100, "log10_per_second": {"r²SCAN+rVV10": -1.4, "HSE06-D3(BJ)": -2.6, "rev-vdW-DF2": -0.1, "RPBE": null}, "spread_in_decades": 2.5}, {"celsius": 200, "log10_per_second": {"r²SCAN+rVV10": 1.1, "HSE06-D3(BJ)": 0.2, "rev-vdW-DF2": 2.2, "RPBE": null}, "spread_in_decades": 2.0}, {"celsius": 300, "log10_per_second": {"r²SCAN+rVV10": 2.8, "HSE06-D3(BJ)": 2.0, "rev-vdW-DF2": 3.7, "RPBE": null}, "spread_in_decades": 1.7}, {"celsius": 400, "log10_per_second": {"r²SCAN+rVV10": 4.0, "HSE06-D3(BJ)": 3.3, "rev-vdW-DF2": 4.7, "RPBE": null}, "spread_in_decades": 1.4}]}]}, "notes": ["In the potential, 1 of the 38 paths that were found reached the product with no saddle.", "DFT's first path had no barrier, and ended on the surface, before anything left, at -1.65 eV from the reactants apart in r²SCAN+rVV10. It then tried the proposed paths whose products the potential put lower. This record gives the second path. The first's last energy is -2.13 eV.", "HSE06-D3(BJ)'s exact exchange is on VASP's coarser grid (PRECFOCK = Fast). "], "states": {"about": "All of these are r²SCAN+rVV10's, unless a key names another method. An atom's number is its place in the cell, and a bonded neighbour is any atom within about 1.3 times the sum of the covalent radii, which at a saddle can be a mere contact. Energies count from the surface before the step, with any arriving gas far away. An imaginary wavenumber is from DFT's curvature along a direction that the optimiser's model gave, so its size is roughly a lower limit. Stiff vibrations are the harmonic ones above 1300 cm⁻¹, of the atoms around the reacting bonds alone. A slab's gap and edges are those of the whole thin slab at its k-points, surface states and underside included, so they aren't the material's own. Where a molecule has no bound empty level, its LUMO is a state of its box. The dipole is the whole cell's, and is positive where its positive end is on top. Bader's charges are from VASP's smooth valence density, in basins that critic2 found, and in tests lay up to 0.23 e from those of our DFT code (about 6% of Si's, and 10% of H's). ", "in_order": [{"state": "the surface before the step", "is": "a minimum", "lengths_Å": {"O116–H119": 1.0}, "stiff_vibrations_per_cm": [3123, 3812], "bonded_neighbours_Å": {"O116": "H119 1.00, Hf107 2.12, Hf91 2.16", "H119": "O116 1.00", "O122": "H125 0.96, Hf98 2.04"}, "bader_charges_e": {"O116": -1.35, "H119": 0.68, "O122": -1.29}, "gap_eV": {"r²SCAN+rVV10": 4.84, "HSE06-D3(BJ)": 5.93}, "band_edges_from_the_vacuum_eV": {"r²SCAN+rVV10": {"highest_filled": -7.02, "lowest_empty": -2.18}, "HSE06-D3(BJ)": {"highest_filled": -7.75, "lowest_empty": -1.82}}, "dipole_e_Å": 0.01}, {"state": "the arriving gas", "is": "a molecule of SnC₁₀H₂₇N₃", "lengths_Å": {"Sn127–N142": 2.04}, "bonded_neighbours_Å": {"Sn127": "N151 2.03, N142 2.04, N160 2.05, C129 2.19", "N142": "C141 1.45, C143 1.45, Sn127 2.04"}, "bader_charges_e": {"Sn127": 1.91, "N142": -1.28}, "homo_lumo_gap_eV": {"r²SCAN+rVV10": 4.03, "HSE06-D3(BJ)": 4.74}}, {"state": "the path's start", "is": "a minimum", "energy_eV": -1.95, "lengths_Å": {"H119–N142": 1.52, "Sn127–O116": 3.05, "O116–H119": 1.06, "Sn127–O122": 2.12, "Sn127–N142": 2.31}, "bonded_neighbours_Å": {"O116": "H119 1.06, Hf91 2.04, Hf107 2.16", "H119": "O116 1.06", "O122": "H125 0.97, Sn127 2.12, Hf98 2.17", "Sn127": "O122 2.12, N160 2.21, N151 2.27, N142 2.31, C129 2.27", "N142": "C143 1.46, C141 1.47, Sn127 2.31"}, "bader_charges_e": {"O116": -1.34, "H119": 0.63, "O122": -1.31, "Sn127": 1.93, "N142": -1.22, "sum over the atoms from the gas": 0.13}, "gap_eV": {"r²SCAN+rVV10": 3.15, "HSE06-D3(BJ)": 4.06}, "dipole_e_Å": 0.8, "other_bonds_since_the_reactants": "Hf102–N151 and Hf107–N160 formed"}, {"state": "the saddle", "is": "a saddle", "energy_eV": -1.95, "lengths_Å": {"H119–N142": 1.43, "Sn127–O116": 3.03, "O116–H119": 1.1, "Sn127–O122": 2.11, "Sn127–N142": 2.34}, "angles_deg": {"O116–H119–N142": 164, "Sn127–N142–H119": 81, "H119–O116–Sn127": 53, "N142–Sn127–O116": 54}, "bonded_neighbours_Å": {"O116": "H119 1.10, Hf91 2.04, Hf107 2.15", "H119": "O116 1.10", "O122": "H125 0.97, Sn127 2.11, Hf98 2.17", "Sn127": "O122 2.11, N160 2.21, N151 2.26, N142 2.34, C129 2.27", "N142": "C143 1.46, C141 1.47, Sn127 2.34"}, "bader_charges_e": {"O116": -1.32, "H119": 0.6, "O122": -1.31, "Sn127": 1.93, "N142": -1.21}, "gap_eV": {"r²SCAN+rVV10": 3.23, "HSE06-D3(BJ)": 4.13}, "dipole_e_Å": 0.84, "other_bonds_since_the_reactants": "Hf102–N151 and Hf107–N160 formed"}, {"state": "the path's end", "is": "a minimum", "energy_eV": -2.94, "lengths_Å": {"H119–N142": 1.02, "Sn127–O116": 2.24, "O116–H119": 3.04, "Sn127–O122": 2.09, "Sn127–N142": 4.29}, "bonded_neighbours_Å": {"O116": "Hf91 2.06, Hf107 2.19, Sn127 2.24", "H119": "N142 1.02", "O122": "H125 0.96, Sn127 2.09, Hf98 2.13", "Sn127": "O122 2.09, O116 2.24, O96 2.50, N160 2.23, N151 2.24, C129 2.26", "N142": "H119 1.02, C141 1.45, C143 1.45"}, "bader_charges_e": {"O116": -1.29, "H119": 0.43, "O122": -1.31, "Sn127": 2.0, "N142": -1.15}, "gap_eV": {"r²SCAN+rVV10": 3.63, "HSE06-D3(BJ)": 4.67}, "dipole_e_Å": 0.61, "other_bonds_since_the_reactants": "O96–Sn127, Hf102–N151 and Hf107–N160 formed"}, {"state": "the surface after the step", "is": "a minimum", "lengths_Å": {"Sn127–O116": 2.2, "Sn127–O122": 2.09}, "stiff_vibrations_per_cm": [3775], "bonded_neighbours_Å": {"O116": "Hf91 2.04, Hf107 2.20, Sn127 2.20", "O122": "H125 0.96, Sn127 2.09, Hf98 2.11", "Sn127": "O122 2.09, O116 2.20, O96 2.39, C129 2.24, N151 2.24, N160 2.25"}, "bader_charges_e": {"O116": -1.29, "O122": -1.32, "Sn127": 2.04}, "gap_eV": {"r²SCAN+rVV10": 4.09, "HSE06-D3(BJ)": 4.98}, "band_edges_from_the_vacuum_eV": {"r²SCAN+rVV10": {"highest_filled": -5.57, "lowest_empty": -1.47}, "HSE06-D3(BJ)": {"highest_filled": -6.11, "lowest_empty": -1.13}}, "dipole_e_Å": 0.61, "other_bonds_since_the_reactants": "O96–Sn127, Hf102–N151 and Hf107–N160 formed"}, {"state": "the leaving gas", "is": "a molecule of C₂H₇N", "lengths_Å": {"H119–N142": 1.01}, "bonded_neighbours_Å": {"H119": "N142 1.01", "N142": "H119 1.01, C141 1.45, C143 1.45"}, "bader_charges_e": {"H119": 0.4, "N142": -1.14}, "homo_lumo_gap_eV": {"r²SCAN+rVV10": 5.12, "HSE06-D3(BJ)": 5.6}}]}, "structures": {"about": "Positions in Å of the reacting groups and the atoms that hold them, with the vacuum along +z. The slab is periodic in its plane, so two bonded atoms may be printed a cell apart. The minima and saddles are r²SCAN+rVV10's.", "the path's start": "Hf91 2.11 9.04 14.44; O96 0.66 12.43 14.89; Hf98 2.62 12.98 14.70; Hf102 -0.46 14.25 15.00; Hf107 -0.61 10.82 15.19; O116 1.22 10.01 16.00; H119 1.85 10.18 16.83; O122 2.42 12.74 16.85; H125 3.31 12.43 17.07; Sn127 0.90 12.12 18.18; C128 -0.05 13.42 20.99; C129 1.05 12.54 20.41; C130 0.99 11.18 21.10; C131 2.41 13.18 20.70; H132 -1.05 13.01 20.83; H133 0.11 13.48 22.08; H134 -0.03 14.44 20.61; H135 1.75 10.49 20.72; H136 1.17 11.32 22.17; H137 0.01 10.71 20.99; H138 2.48 13.37 21.78; H139 2.55 14.14 20.19; H140 3.24 12.53 20.43; C141 2.36 8.97 18.64; N142 2.42 10.38 18.23; C143 3.77 10.80 18.57; H144 3.27 8.47 18.29; H145 1.52 8.44 18.20; H146 2.32 8.83 19.73; H147 3.94 11.88 18.51; H148 4.52 10.30 17.93; H149 4.03 10.52 19.61; C150 -1.23 14.48 18.02; N151 0.05 14.07 17.40; C152 1.04 15.08 17.88; H153 -2.08 14.21 17.39; H154 -1.22 15.57 18.13; H155 -1.40 14.06 19.01; H156 0.76 16.06 17.50; H157 2.04 14.86 17.51; H158 1.07 15.12 18.97; C159 -0.69 9.50 18.16; N160 -0.82 10.86 17.58; C161 -2.07 11.41 18.14; H162 -0.09 8.87 17.51; H163 -1.69 9.07 18.24; H164 -0.26 9.51 19.17; H165 -2.05 11.43 19.24; H166 -2.28 12.40 17.76; H167 -2.91 10.76 17.85", "the saddle": "Hf91 2.11 9.04 14.45; O96 0.66 12.43 14.89; Hf98 2.62 12.98 14.71; Hf102 -0.46 14.25 14.99; Hf107 -0.61 10.81 15.20; O116 1.21 10.01 16.01; H119 1.87 10.17 16.88; O122 2.42 12.72 16.85; H125 3.31 12.43 17.07; Sn127 0.89 12.11 18.17; C128 0.01 13.41 20.99; C129 1.11 12.54 20.40; C130 1.09 11.19 21.10; C131 2.46 13.21 20.63; H132 -0.99 12.98 20.87; H133 0.19 13.49 22.08; H134 -0.01 14.43 20.59; H135 1.85 10.51 20.72; H136 1.28 11.35 22.17; H137 0.11 10.69 21.02; H138 2.55 13.43 21.71; H139 2.57 14.15 20.10; H140 3.29 12.56 20.37; C141 2.31 8.92 18.64; N142 2.39 10.32 18.21; C143 3.75 10.73 18.55; H144 3.23 8.41 18.33; H145 1.49 8.38 18.16; H146 2.22 8.80 19.73; H147 3.93 11.80 18.48; H148 4.49 10.21 17.91; H149 4.00 10.46 19.59; C150 -1.23 14.47 18.03; N151 0.05 14.07 17.41; C152 1.03 15.08 17.88; H153 -2.08 14.21 17.40; H154 -1.22 15.56 18.16; H155 -1.41 14.04 19.02; H156 0.76 16.06 17.49; H157 2.03 14.85 17.51; H158 1.06 15.14 18.97; C159 -0.71 9.51 18.17; N160 -0.83 10.87 17.58; C161 -2.09 11.42 18.14; H162 -0.11 8.88 17.52; H163 -1.70 9.07 18.25; H164 -0.28 9.52 19.18; H165 -2.07 11.45 19.24; H166 -2.30 12.40 17.74; H167 -2.92 10.76 17.85", "the path's end": "Hf91 2.05 9.12 14.60; O96 0.70 12.44 15.10; Hf98 2.68 12.99 14.69; Hf102 -0.46 14.28 15.00; Hf107 -0.69 10.79 15.14; O116 1.16 10.16 16.14; H119 3.81 9.66 17.53; O122 2.63 12.65 16.79; H125 3.48 12.44 17.19; Sn127 0.84 11.88 17.53; C128 0.48 12.27 20.57; C129 1.53 11.62 19.67; C130 1.71 10.17 20.10; C131 2.86 12.35 19.82; H132 -0.51 11.82 20.46; H133 0.79 12.13 21.62; H134 0.40 13.35 20.40; H135 2.35 9.60 19.42; H136 2.23 10.18 21.08; H137 0.77 9.65 20.24; H138 3.12 12.38 20.88; H139 2.83 13.38 19.46; H140 3.67 11.81 19.32; C141 4.75 8.30 18.64; N142 4.43 9.68 18.34; C143 5.61 10.44 17.97; H144 5.32 7.79 17.83; H145 3.84 7.73 18.83; H146 5.39 8.24 19.53; H147 5.35 11.46 17.68; H148 6.22 9.97 17.18; H149 6.29 10.53 18.83; C150 -1.20 14.25 18.13; N151 0.04 13.97 17.37; C152 1.04 14.92 17.90; H153 -2.08 13.92 17.58; H154 -1.27 15.33 18.29; H155 -1.22 13.79 19.12; H156 0.74 15.94 17.65; H157 2.02 14.76 17.46; H158 1.13 14.85 19.00; C159 -0.80 9.48 18.09; N160 -1.08 10.75 17.41; C161 -2.35 11.25 17.97; H162 0.21 9.12 17.86; H163 -1.49 8.70 17.74; H164 -0.93 9.57 19.17; H165 -2.26 11.47 19.04; H166 -2.69 12.14 17.45; H167 -3.12 10.48 17.86"}, "notes_on_the_results": {"doubts": ["One of the potential's lowest adsorbed complexes reacted as DFT relaxed it, by this step or another, so there may be a way with no barrier, or a deeper well before the saddle."]}, "run_times": ["search for the step's paths with the learned potential PET-MAD and D3(BJ) (167 atoms): 7,743 s on 16 vCPUs (AMD EPYC).", "first guesses at the step's saddles with the learned potential PET-MAD and D3(BJ) (167 atoms): 945 s on 16 vCPUs (AMD EPYC).", "searches for saddles and their ends with a learned potential, and not DFT, 3 runs (167 atoms): 24 to 170 s each on one shared H100.", "turning groups about their bonds, with no energies: 5 s on 4 vCPUs (AMD EPYC).", "relaxations with a learned potential, and not DFT, 2 runs (157 to 167 atoms): 39 to 49 s each on one shared H100.", "checks of the proposed structures with the learned potential PET-MAD and D3(BJ), 2 runs (167 atoms): 76 to 620 s each on 8 vCPUs (AMD EPYC, Intel Xeon).", "r²SCAN+rVV10 relaxation in VASP, with the learned potential PET-MAD choosing the steps, 18 runs (126 to 167 atoms): 587 to 4,610 s each on 32 vCPUs (AMD EPYC, Intel Xeon).", "r²SCAN+rVV10 single point in VASP, after a rough start in RPBE, 23 runs (126 to 167 atoms): 390 to 798 s each on 32 vCPUs (AMD EPYC, Intel Xeon).", "r²SCAN+rVV10 relaxation of a molecule in VASP, with the learned potential PET-MAD choosing the steps, 4 runs (10 to 41 atoms): 108 to 3,556 s each on 8 vCPUs (AMD EPYC, Intel Xeon).", "r²SCAN+rVV10 single point of a molecule in VASP, after a rough start in RPBE, 4 runs (10 to 41 atoms): 107 to 515 s each on 8 vCPUs (AMD EPYC).", "r²SCAN+rVV10 search for saddles and their ends in VASP, with the learned potential PET-MAD choosing the steps, 2 runs (167 atoms): 3,513 to 18,412 s each on 32 vCPUs (AMD EPYC, Intel Xeon).", "search for the lowest product with the learned potential PET-MAD and D3(BJ) (167 atoms): 1,115 s on 16 vCPUs (AMD EPYC).", "relaxations with the learned potential PET-MAD and D3(BJ) (157 atoms): 126 s on 16 vCPUs (AMD EPYC).", "rev-vdW-DF2 single point in VASP, after a rough start in RPBE, 11 runs (126 to 167 atoms): 456 to 1,171 s each on 16 vCPUs (AMD EPYC, Intel Xeon).", "RPBE single point in VASP, after a rough start in RPBE, 11 runs (126 to 167 atoms): 288 to 728 s each on 16 vCPUs (AMD EPYC, Intel Xeon).", "HSE06-D3(BJ) single point in VASP, after a rough start in RPBE, 11 runs (126 to 167 atoms): 1,183 to 5,350 s each on 32 vCPUs (AMD EPYC, Intel Xeon).", "rev-vdW-DF2 single point of a molecule in VASP, after a rough start in RPBE, 3 runs (10 to 41 atoms): 44 to 1,823 s each on 8 vCPUs (AMD EPYC, Intel Xeon).", "RPBE single point of a molecule in VASP, after a rough start in RPBE, 3 runs (10 to 41 atoms): 21 to 452 s each on 8 vCPUs (AMD EPYC, Intel Xeon).", "HSE06-D3(BJ) single point of a molecule in VASP, after a rough start in RPBE, 3 runs (10 to 41 atoms): 31 to 233 s each on 8 vCPUs (AMD EPYC, Intel Xeon).", "r²SCAN+rVV10 force constants by finite differences in VASP, 9 runs (126 to 167 atoms): 7,506 to 22,650 s each on 32 vCPUs (AMD EPYC, Intel Xeon).", "r²SCAN+rVV10 force constants by finite differences in VASP, 3 runs (10 to 41 atoms): 2,075 to 10,606 s each on 8 vCPUs (AMD EPYC, Intel Xeon)."]}